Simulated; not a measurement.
{"formula": "Ca3Pd2Cu", "space_group": "Pnma", "property": "Bader charges", "method": {"name": "r²SCAN, with Bader's analysis of the density", "program": "our DFT code", "known_error": "In our tests on over 100 crystals, our DFT code's and VASP's mean charges of an element differed by 0.01 e in the median, and by about 0.3 e at most, in perchlorates, where our DFT code's match a calculation with all the electrons."}, "notes": ["Sites are numbered by element in the order of the structure's list, and are given only where an element's atoms differ by 0.05 e or more.", "A Bader charge is not an oxidation state: in a salt it's usually smaller, and in an alloy it also counts how the atoms share the space.", "Our own script averages the atoms' charges, and gives any maximum of the density on a bond between two like atoms of a non-metal or metalloid to those atoms.", "Electrons between the atoms, as in an electride, count as an atom's unless the density has a maximum there."], "values": {"mean_charges_e": {"Ca": 1.33, "Pd": -1.67, "Cu": -0.63}, "charges_of_unlike_sites_e": {"Pd1": -1.81, "Pd2": -1.54}, "mean_basin_volumes_Å3": {"Ca": 15.5, "Pd": 36.7, "Cu": 21.3}}, "structure": {"cell": {"a": 11.613, "b": 4.232, "c": 11.493}, "sites": [["Ca", "4c", 0.0532, 0.25, 0.1226], ["Ca", "4c", 0.2092, 0.25, 0.8054], ["Ca", "4c", 0.3819, 0.25, 0.0591], ["Pd", "4c", 0.3047, 0.25, 0.5004], ["Pd", "4c", 0.4752, 0.25, 0.81], ["Cu", "4c", 0.1275, 0.25, 0.3722]], "relaxed_in": "r²SCAN", "starting_structure": "a calculated one from the Alexandria database"}, "ground_state": {"method": "r²SCAN", "program": "our DFT code", "energy_above_hull_meV_per_atom": 29, "magnetic_order": "none"}, "run_times": {"this_property": ["Our DFT code, r²SCAN single point with Bader charges (24 atoms, 144 k-points): 39 s on 16 vCPUs (AMD EPYC)."]}}